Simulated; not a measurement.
{"formula": "CsGdZnTe3", "space_group": "Cmcm", "property": "relaxed structure and ground state", "method": {"name": "RPBE", "program": "dft", "in_general": "The crystal is relaxed with density functional theory in a plane-wave PAW code, using RPBE, a GGA functional, with spin. DFT starts from a learned potential's guess (PET-MAD or PET-OMat) where that lies near the starting structure, and from the starting structure too where the guess goes far. A few collinear magnetic orders are tried wherever a moment survives, and the relaxation keeps the starting symmetry unless such an order lowers it. All this is at 0 K, for perfectly ordered crystals, without zero-point energy, spin–orbit coupling, a Hubbard U or long-range dispersion forces.", "caveats": ["Spin–orbit coupling, which is left out, may narrow this gap. In our tests on 257 tellurides, pooled over methods from PBE and r²SCAN to hybrids and G₀W₀, it took 0.2 eV off the gap in the median, and up to 0.6."]}, "values": {"volume_Å3_per_atom": 41.0, "density_g_per_cm3": 4.98, "formation_energy_eV_per_atom": -1.136, "band_gap_eV": 0.93, "least_direct_gap_eV": 0.93, "magnetic_order": "antiferromagnetic", "net_spin_moment_μB_per_formula_unit": 0.0, "largest_atomic_spin_moment_μB": 6.9}, "structure": {"cell": {"a": 4.555, "b": 17.919, "c": 12.053}, "sites": [["Cs", "4c", 0, 0.2511, 0.25], ["Gd", "4a", 0, 0, 0], ["Zn", "4c", 0, 0.5337, 0.25], ["Te", "4c", 0, 0.9414, 0.25], ["Te", "8f", 0, 0.3854, 0.5625]], "relaxed_in": "RPBE", "starting_structure": "a measured one from the Crystallography Open Database", "before_relaxation": {"space_group": "Cmcm", "cell": {"a": 4.416, "b": 16.715, "c": 11.699}, "sites": [["Cs", "4c", 0, 0.2562, 0.25], ["Gd", "4a", 0, 0, 0], ["Zn", "4c", 0, 0.54, 0.25], ["Te", "4c", 0, 0.9411, 0.25], ["Te", "8f", 0, 0.3762, 0.5584]]}}, "measured": ["Measured at 153 K: a = 4.416 Å, b = 16.715 Å and c = 11.699 Å (Yao et al., Inorganic Chemistry, 2004; COD 4312032). The relaxed volume is 13.9% larger. In the measured cell, the relaxed fractional coordinates put every atom within 0.17 Å of its measured place."], "notes_on_the_results": {"notes": ["Relaxed CsGdZnTe₃: space group Cmcm, 12 atoms in the primitive cell, 41.00 Å³ per atom, 4.98 g/cm³", "Neighbours: Cs has 8 Te (4 at 4.03, 2 at 4.10 and 2 at 4.47 Å). Gd has 6 Te (4 at 3.16 and 2 at 3.19 Å) [GdTe₆ octahedron]. Zn has 4 Te (2 at 2.68 and 2 at 2.82 Å) [ZnTe₄ tetrahedron, angles 108 to 115°]. Te1 has 2 Zn at 2.82 Å (108° apart), 2 Gd at 3.19 Å and 2 Cs at 4.10 Å. Te2 has 1 Zn at 2.68 Å, 2 Gd at 3.16 Å and 3 Cs (2 at 4.03 and 1 at 4.47 Å). The shortest Gd–Zn distance is 3.83 Å.", "Formation energy: −1.136 eV per atom, from bcc Cs (space group Im-3m), ferromagnetic hcp Gd (space group P6_3/mmc), hcp Zn (space group P6_3/mmc) and trigonal Te (space group P3_121).", "Magnetism: antiferromagnetic, with no net moment. Spins are opposed in all of the Gd–Gd pairs at 4.56 Å and in all at 6.03 Å. The spins form alternating (112) layers, 3.6 Å apart. The pairs that Te bridges at over 140° are Gd–Te–Gd at 6.03 Å (142°), all opposed. The moments within atomic spheres, whose radii are about 0.4 of each atom's shortest bond and so grow with it, are Gd ±6.90 μB.", "This is the lowest state found from nine collinear starts. On the structure relaxed from parallel spins, rougher runs with fewer k-points give the states these energies in meV per Gd, by the share of Gd–Gd pairs that are opposed: this order (all at 4.56 Å, all at 6.03 Å and half at 9.24 Å), −5.6; all at 4.56 Å, half at 6.03 Å and half at 9.24 Å, −4.5; all at 4.56 Å, none at 6.03 Å and half at 9.24 Å, −3.9; none at 4.56 Å, all at 6.03 Å and none at 9.24 Å, −2.0; parallel, 0. With the full k-points, and relaxed only where that promised a gain, this state lies 4.7 meV per Gd below parallel spins. This order promised next to none, so its structure is the one to which the parallel start relaxed. The list leaves out further states, from −2.0 up.", "Band gap (RPBE): 0.93 eV, direct. That is in the zone of the magnetic cell, which is twice as large as the crystal's primitive cell and folds its bands. Spin–orbit coupling, which is left out, may narrow this gap. In our tests on 257 tellurides, pooled over methods from PBE and r²SCAN to hybrids and G₀W₀, it took 0.2 eV off the gap in the median, and up to 0.6."]}, "run_times": {"this_calculation": ["RPBE single point, 12 runs (spin-polarised): from 19 s (12 atoms, 48 k-points, light settings) to 86 s (24 atoms, 24 k-points, light settings) on 4 vCPUs (Intel Xeon), summing to 8.1 min.", "RPBE single point (24 atoms, 24 k-points, spin-polarised, light settings): 11 s on 16 vCPUs (AMD EPYC).", "RPBE relaxation, 3 runs (spin-polarised): from 11 s (12 atoms, 96 k-points, 2 steps) to 25 s (24 atoms, 48 k-points, 2 steps) on 16 vCPUs, summing to 57 s.", "RPBE single point with band energies, 2 runs (24 atoms, 48 k-points, spin-polarised): 36 s (bands at 27 k-points) and 93 s (bands at 80 k-points) on 16 vCPUs (AMD EPYC).", "Together these used 85 vCPU-minutes."]}}